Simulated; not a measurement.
{"formula": "Sr3(PO4)2", "space_group": "R-3m", "property": "relaxed structure and ground state", "method": {"name": "MS2", "program": "VASP 6.6.1", "in_general": "The crystal is relaxed with density functional theory in VASP, a plane-wave PAW code, using MS2, a meta-GGA functional, with spin. DFT starts from a learned potential's guess (PET-MAD or PET-OMat) where that lies near the starting structure, and from the starting structure too where the guess goes far. A few collinear magnetic orders are tried wherever a moment survives, and the relaxation keeps the starting symmetry unless such an order lowers it. All this is at 0 K, for perfectly ordered crystals, without zero-point energy, spin–orbit coupling, a Hubbard U or long-range dispersion forces. VASP gives the energies, forces and stresses, and our own optimiser moves the atoms and the cell, with the stress corrected for the finite cutoff. In our tests, runs on one structure settled in states up to 0.17 eV per atom apart, and volumes were up to 8% too small."}, "structure": {"cell": {"a": 5.38, "c": 19.832}, "sites": [["Sr", "3a", 0, 0, 0], ["Sr", "6c", 0, 0, 0.2069], ["P", "6c", 0, 0, 0.4069], ["O", "6c", 0, 0, 0.3298], ["O", "18h", 0.1563, 0.8437, 0.5666]], "relaxed_in": "MS2", "starting_structure": "a measured one from the Crystallography Open Database", "before_relaxation": {"space_group": "R-3m", "cell": {"a": 5.388, "c": 19.786}, "sites": [["Sr", "3a", 0, 0, 0], ["Sr", "6c", 0, 0, 0.2067], ["P", "6c", 0, 0, 0.4065], ["O", "6c", 0, 0, 0.3284], ["O", "18h", 0.1562, 0.8438, 0.5669]]}}, "values": {"volume_Å3_per_atom": 12.75, "density_g_per_cm3": 4.54, "formation_energy_eV_per_atom": -2.987, "band_gap_eV": 6.02, "least_direct_gap_eV": 6.21, "magnetic_order": "none"}, "measured": ["Measured at 300 K: a = 5.388 Å and c = 19.786 Å (Ji et al., The Journal of Physical Chemistry C, 2015; COD 1529463). The relaxed volume is 0.1% smaller. In the measured cell, the relaxed fractional coordinates put every atom within 0.03 Å of its measured place."], "notes_on_the_results": {"notes": ["Relaxed Sr₃(PO₄)₂: space group R-3m, 13 atoms in the primitive cell, 12.75 Å³ per atom, 4.54 g/cm³", "Neighbours: Sr1 has 12 O (6 at 2.58 and 6 at 3.11 Å). Sr2 has 10 O (1 at 2.44, 3 at 2.69 and 6 at 2.74 Å). P has 4 O (1 at 1.53 and 3 at 1.55 Å). O1 has 1 P at 1.53 Å and 4 Sr (1 at 2.44 and 3 at 3.11 Å). O2 has 1 P at 1.55 Å and 4 Sr (1 at 2.58, 1 at 2.69 and 2 at 2.74 Å). The shortest Sr–P distance is 3.28 Å and Sr–Sr 3.49 Å.", "Formation energy: −2.987 eV per atom, from fcc Sr (space group Fm-3m), black P (space group Cmce; measured enthalpies usually start from red P or else from white P, which lies higher) and O₂ molecules.", "Magnetism: no moments survive from a start with parallel spins.", "Band gap (MS2): 6.02 eV, indirect, from the zone-boundary point k = (0, 0, 1.5) to Γ. The least direct gap is 6.21 eV, at Γ. Here k is in the reciprocal axes of the conventional cell."]}, "run_times": {"this_calculation": ["VASP, MS2 single point, 2 runs (13 atoms): 1.8 min (36 k-points, spin-polarised, light settings) and 3.3 min (196 k-points) on 4 vCPUs (Intel Xeon).", "The learned potential PET-OMat, finite-difference Hessian to precondition DFT's relaxation (13 atoms): 10 s on 4 vCPUs (Intel Xeon).", "VASP, MS2 relaxation (13 atoms, 36 k-points, 3 steps): 3.6 min on 4 vCPUs (Intel Xeon).", "VASP, MS2 single point with band energies (13 atoms, 108 k-points, bands at 67 k-points): 6.9 min on 4 vCPUs (Intel Xeon).", "Together these used 63 vCPU-minutes."]}}